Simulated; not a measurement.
{"formula": "K2ZnSnTe4", "space_group": "I-42m", "property": "electric field gradients and quadrupole couplings", "method": {"name": "r²SCAN+rVV10", "program": "dft", "known_error": "In our tests on 74 crystals, 83 quadrupole couplings of various elements lay typically 10% from the measured ones, and within 25% four times in five, though small ones can be far off."}, "notes": ["The gradients are for atoms at rest. Vzz is the tensor's principal value of largest size. A coupling is the size of eQVzz/h, for the isotope's tabulated quadrupole moment Q (Stone, IAEA, INDC(NDS)-0833, 2021).", "Spin–orbit coupling is left out, which can move the gradients at and beside Sn and Te. In our tests it moved some heavy elements' by next to nothing, and Bi's in Bi₂Se₃ by over half.", "The remaining notes are on the crystal's structure and ground state.", "Without spin–orbit coupling, a narrow gap in r²SCAN+rVV10 of a compound of Sb, Te, Hg or Tl can be too wide as well as too narrow.", "With spin–orbit coupling a gap in r²SCAN+rVV10 is usually too narrow, so it needn't be nearer the real one than the gap without."], "values": {"sites": {"K": {"Vzz_1e21_V_per_m2": 1.6, "asymmetry": 0.19, "isotope": "39K", "quadrupole_coupling_size_MHz": 2.34, "highest_NQR_line_MHz": 1.18}, "Zn": {"Vzz_1e21_V_per_m2": -0.52, "asymmetry": 0.0, "Vzz_axis": "along c", "isotope": "67Zn", "quadrupole_coupling_size_MHz": 1.54, "highest_NQR_line_MHz": 0.462}, "Sn": {"Vzz_1e21_V_per_m2": -1.71, "asymmetry": 0.0}, "Te": {"Vzz_1e21_V_per_m2": 46.2, "asymmetry": 0.66}}}, "structure": {"cell": {"a": 8.568, "c": 7.097}, "sites": [["K", "4c", 0, 0.5, 0], ["Zn", "2a", 0, 0, 0], ["Sn", "2b", 0, 0, 0.5], ["Te", "8i", 0.1721, 0.1721, 0.2429]], "relaxed_in": "r²SCAN+rVV10", "starting_structure": "a calculated one, made by putting other elements into a structure from the Materials Project or the Crystallography Open Database and relaxing it with the learned potential PET-OMat"}, "ground_state": {"method": "r²SCAN+rVV10", "program": "dft", "energy_above_hull_meV_per_atom": 0, "magnetic_order": "none"}, "run_times": {"this_property": ["r²SCAN+rVV10 single point with electric field gradients (8 atoms, 144 k-points): 26 s on 4 vCPUs (Intel Xeon)."]}}